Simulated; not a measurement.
{"formula": "TaPd9Al2", "space_group": "P4/mmm", "property": "plasma frequency and Fermi velocity", "method": {"name": "r²SCAN", "program": "The DFT code and BoltzTraP2 26.3.1", "known_error": "In our tests on 28 metals, its plasma frequencies missed the measured ones by 13% in the median and were mostly too high, most of all in the magnets Fe and FeSn, at 1.7 and 2.6 times the measured."}, "notes": ["BoltzTraP2 interpolated the bands from 760 irreducible k-points. The sums over the Fermi surface are at 300 K, without spin–orbit coupling. The plasma frequency is Drude's, unscreened. All electrons are taken to have one mean free path λ, which isn't calculated. Correlations that make electrons heavier are left out."], "structure": {"cell": {"a": 3.898, "c": 11.655}, "sites": [["Ta", "1a", 0, 0, 0], ["Pd", "1c", 0.5, 0.5, 0], ["Pd", "2e", 0, 0.5, 0.5], ["Pd", "2h", 0.5, 0.5, 0.333], ["Pd", "4i", 0, 0.5, 0.1658], ["Al", "2g", 0, 0, 0.3417]], "relaxed_in": "r²SCAN", "starting_structure": "a calculated one from the Alexandria database"}, "values": {"plasma_frequency_eV": 3.12, "rms_fermi_velocity_1e5_m_per_s": 3.82, "resistivity_times_mean_free_path_1e-16_ohm_m2": 22.7, "lowest_plasma_frequency_eV": 2.59, "highest_plasma_frequency_eV": 3.35, "resistivity_times_mean_free_path_along_best_axis_1e-16_ohm_m2": 21.0, "resistivity_times_mean_free_path_along_worst_axis_1e-16_ohm_m2": 26.9}, "ground_state": {"method": "r²SCAN", "program": "dft", "energy_above_hull_meV_per_atom": 8, "magnetic_order": "none"}, "notes_on_the_results": {"notes": ["The plasma frequency is 3.35 eV in the ab plane and 2.59 along c, with a root mean square of 3.12. On their own k-mesh, these sums have 0.38 states per eV and atom at the Fermi level.", "The resistivity times λ is 21.0 × 10⁻¹⁶ Ω m² in the ab plane and 26.9 along c, with a harmonic mean of 22.7."]}, "run_times": {"this_property": ["r²SCAN single point with band energies (12 atoms, 256 k-points, bands at 56 k-points): 22 s on 4 vCPUs (AMD EPYC).", "r²SCAN single point with band energies, 6 runs (12 atoms, 256 k-points): from 11 s (bands at 126 k-points) to 21 s (bands at 760 k-points) on 16 vCPUs (AMD EPYC), summing to 1.8 min.", "BoltzTraP2, band interpolation and Boltzmann transport, 4 runs (12 atoms, 9 bands): from 4 s (56 irreducible k-points) to 6 s (760 irreducible k-points) on 4 vCPUs (AMD EPYC), summing to 21 s.", "Together these used 31 vCPU-minutes."]}}